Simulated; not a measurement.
{"series": "A molecule breaks one of a surface atom's bonds (the etchant: HF; the proton's relay: HF; the surface: Ge(100)-(2×1), with one H on each dimer atom; the site: 1; the atom's end groups: F; the atom's bonds to the solid: 3; the kind of bond: one to the solid)", "what_changes": "the bond", "about": "These values are gathered from the members' own records, and the series may have further members that aren't given here. A pair of members is compared in the methods that have both. The methods disagree on it if two put it in opposite orders, each by more than any stated margin, and it's otherwise too close to tell if one is within that margin. Signs are counted likewise. A percentage is null where the mean size is within the margin. Agreement between methods doesn't show that they're right.", "quantities": [{"quantity": "the barrier from the lowest earlier minimum on the surface to the saddle, in eV"}, {"quantity": "the largest rise on the whole way from the reactants to the products, any desorption included, in eV"}, {"quantity": "the saddle's energy from the gas, in eV"}, {"quantity": "the adsorption energy, in eV", "methods_and_checks": ["Plane-wave PAW DFT on slabs in VASP 6.6.1, with no zero-point terms. A learned potential proposed the structures, r²SCAN+rVV10 converged them, and any other method is a single point on those. Where 17 saddles from the same search were set against experiments, mostly for small molecules on silicon and metals, r²SCAN+rVV10's energy from the gas was off by 0.38 eV on average (70% of their mean size), and too low in 16. Against seven measured activation energies of eliminations from silanes, halodisilanes and germanes in the gas, r²SCAN+rVV10 with zero-point terms was off by 0.18 eV on average (8%), and missed our mark on the changes between like reactions (0.28 eV off, or about 100% of their mean size). On those molecules ωB97M-V (7%) and CCSD(T) (5%) met our marks. The highest step of one atom's removal didn't predict the measured activation energies of eight whole etches of Si and SiO₂, and missed our mark. Three of those, all by halogens or their atoms, had a stage for which no path to a stable product was found, and the other five were off by 0.8 eV on average (about 80%). These checks, and any counts of repeated searches, are from calculations in our DFT code, another code. The quickest 26 of 28 steps that were searched afresh in both codes had the same sort of outcome, though in one a search found only a part of the path. Their r²SCAN+rVV10 barriers and other energies differed by a mean 0.018 eV (under 2%), and by at most 0.05 eV but for two reaction energies (0.13 and 0.28 eV), whose searches probably found different products. The other 2 weren't compared. RPBE has no dispersion term, so can put a state that dispersion binds, as it does a large adsorbed molecule, far too high. The methods' agreement is therefore also counted without it. A value “on a cluster” is a hybrid's on the slab, corrected to the named method on a cluster that is cut from it, and so isn't independent of that hybrid's."], "agreement": {"margin": 0.03, "all methods but RPBE and ωB97M-V on a cluster": {"on_each_pair's_order": {"agree": 1, "disagree": 0}}, "all methods": {"on_each_pair's_order": {"agree": 1, "disagree": 0}}, "HSE06-D3(BJ) against r²SCAN+rVV10": {"on_each_pair's_order": {"agree": 1, "disagree": 0}, "mean_difference": 0.115, "mean_absolute_difference_as_percent_of_the_mean_size": 11.3}, "rev-vdW-DF2 against r²SCAN+rVV10": {"on_each_pair's_order": {"agree": 1, "disagree": 0}, "mean_difference": 0.085, "mean_absolute_difference_as_percent_of_the_mean_size": 8.4}, "RPBE against r²SCAN+rVV10": {"on_each_pair's_order": {"agree": 1, "disagree": 0}, "mean_difference": 0.585, "mean_absolute_difference_as_percent_of_the_mean_size": 57.6}, "ωB97M-V on a cluster against r²SCAN+rVV10": {"on_each_pair's_order": {"agree": 1, "disagree": 0}, "mean_difference": 0.12, "mean_absolute_difference_as_percent_of_the_mean_size": 11.8}}}, {"quantity": "the reaction energy, in eV", "methods_and_checks": ["Plane-wave PAW DFT on slabs in VASP 6.6.1, with no zero-point terms. A learned potential proposed the structures, r²SCAN+rVV10 converged them, and any other method is a single point on those. Where 17 saddles from the same search were set against experiments, mostly for small molecules on silicon and metals, r²SCAN+rVV10's energy from the gas was off by 0.38 eV on average (70% of their mean size), and too low in 16. Against seven measured activation energies of eliminations from silanes, halodisilanes and germanes in the gas, r²SCAN+rVV10 with zero-point terms was off by 0.18 eV on average (8%), and missed our mark on the changes between like reactions (0.28 eV off, or about 100% of their mean size). On those molecules ωB97M-V (7%) and CCSD(T) (5%) met our marks. The highest step of one atom's removal didn't predict the measured activation energies of eight whole etches of Si and SiO₂, and missed our mark. Three of those, all by halogens or their atoms, had a stage for which no path to a stable product was found, and the other five were off by 0.8 eV on average (about 80%). These checks, and any counts of repeated searches, are from calculations in our DFT code, another code. The quickest 26 of 28 steps that were searched afresh in both codes had the same sort of outcome, though in one a search found only a part of the path. Their r²SCAN+rVV10 barriers and other energies differed by a mean 0.018 eV (under 2%), and by at most 0.05 eV but for two reaction energies (0.13 and 0.28 eV), whose searches probably found different products. The other 2 weren't compared. RPBE has no dispersion term, so can put a state that dispersion binds, as it does a large adsorbed molecule, far too high. The methods' agreement is therefore also counted without it. A value “on a cluster” is a hybrid's on the slab, corrected to the named method on a cluster that is cut from it, and so isn't independent of that hybrid's."], "agreement": {"margin": 0.03, "all methods but RPBE and ωB97M-V on a cluster": {"on_each_pair's_order": {"agree": 1, "disagree": 0}}, "all methods": {"on_each_pair's_order": {"agree": 1, "disagree": 0}}, "HSE06-D3(BJ) against r²SCAN+rVV10": {"on_each_pair's_order": {"agree": 1, "disagree": 0}, "mean_difference": 0.19, "mean_absolute_difference_as_percent_of_the_mean_size": 56.7}, "rev-vdW-DF2 against r²SCAN+rVV10": {"on_each_pair's_order": {"agree": 1, "disagree": 0}, "mean_difference": 0.105, "mean_absolute_difference_as_percent_of_the_mean_size": 31.3}, "RPBE against r²SCAN+rVV10": {"on_each_pair's_order": {"agree": 1, "disagree": 0}, "mean_difference": 0.455, "mean_absolute_difference_as_percent_of_the_mean_size": 135.8}, "ωB97M-V on a cluster against r²SCAN+rVV10": {"on_each_pair's_order": {"agree": 1, "disagree": 0}, "mean_difference": 0.05, "mean_absolute_difference_as_percent_of_the_mean_size": 14.9}}}]}